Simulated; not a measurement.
{"formula": "Sr4LaTi5O15", "space_group": "C2/m", "property": "electric field gradients and quadrupole couplings", "method": {"name": "r²SCAN+U (U = 1.4 eV on Ti)", "program": "dft", "known_error": "In our tests on 74 crystals, none a known magnet or with a U, 83 quadrupole couplings lay typically 10% from the measured ones, but small ones can be far off, and in four salts with nearly degenerate d orbitals Fe's Mössbauer splittings were mostly 1.6 to 3 times too large."}, "notes": ["The gradients are for atoms at rest. Vzz is the tensor's principal value of largest size. A coupling is the size of eQVzz/h, for the isotope's tabulated quadrupole moment Q (Stone, IAEA, INDC(NDS)-0833, 2021). A site's number counts its element's sites in the structure's order.", "The gradients are those of the magnetic state, whose order, uneven filling of the orbitals or slight distortion can give a site a gradient or an asymmetry that the structure's symmetry forbids. Where it makes a site's atoms differ, the largest is given. An NQR line leaves out the hyperfine field of that order, which would split it.", "The remaining notes are on the crystal's structure and ground state.", "r²SCAN+U can choose the wrong magnetic order, or give one to a crystal that really has none."], "caution": "Some of these results are doubtful; see the notes after them.", "structure": {"cell": {"a": 16.623, "b": 5.541, "c": 6.785, "beta": 105.8}, "sites": [["Sr", "4i", 0.2002, 0, 0.8], ["Sr", "4i", 0.3995, 0, 0.5994], ["La", "2a", 0, 0, 0], ["Ti", "2c", 0, 0, 0.5], ["Ti", "4i", 0.2006, 0, 0.302], ["Ti", "4i", 0.3992, 0, 0.0995], ["O", "2b", 0, 0.5, 0], ["O", "4f", 0.25, 0.25, 0.5], ["O", "4i", 0.0988, 0, 0.3972], ["O", "4i", 0.2992, 0, 0.1959], ["O", "8j", 0.049, 0.2471, 0.7044], ["O", "8j", 0.1466, 0.2465, 0.0997]], "relaxed_in": "r²SCAN+U (U = 1.4 eV on Ti)", "starting_structure": "a calculated one from the Materials Project"}, "values": {"sites": {"Sr1": {"Vzz_1e21_V_per_m2": 0.66, "asymmetry": 0.66, "isotope": "87Sr", "quadrupole_coupling_size_MHz": 4.86, "highest_NQR_line_MHz": 0.781}, "Sr2": {"Vzz_1e21_V_per_m2": 0.53, "asymmetry": 0.08, "isotope": "87Sr", "quadrupole_coupling_size_MHz": 3.92, "highest_NQR_line_MHz": 0.653}, "La": {"Vzz_1e21_V_per_m2": -1.81, "asymmetry": 0.75, "Vzz_axis": "at 31° to its shortest bond (to O)", "isotope": "139La", "quadrupole_coupling_size_MHz": 9.01, "highest_NQR_line_MHz": 1.82}, "Ti1": {"Vzz_1e21_V_per_m2": -0.98, "asymmetry": 0.41, "isotope": "49Ti", "quadrupole_coupling_size_MHz": 5.83, "highest_NQR_line_MHz": 1.23}, "Ti2": {"Vzz_1e21_V_per_m2": -0.48, "asymmetry": 0.69, "isotope": "49Ti", "quadrupole_coupling_size_MHz": 2.89, "highest_NQR_line_MHz": 0.589}, "Ti3": {"Vzz_1e21_V_per_m2": 0.49, "asymmetry": 0.82, "isotope": "49Ti", "quadrupole_coupling_size_MHz": 2.96, "highest_NQR_line_MHz": 0.588}, "O1": {"Vzz_1e21_V_per_m2": -1.77, "asymmetry": 0.1, "isotope": "17O", "quadrupole_coupling_size_MHz": 1.1, "highest_NQR_line_MHz": 0.329}, "O2": {"Vzz_1e21_V_per_m2": 1.21, "asymmetry": 0.24, "isotope": "17O", "quadrupole_coupling_size_MHz": 0.75, "highest_NQR_line_MHz": 0.222}, "O3": {"Vzz_1e21_V_per_m2": -1.17, "asymmetry": 0.83, "isotope": "17O", "quadrupole_coupling_size_MHz": 0.725, "highest_NQR_line_MHz": 0.197}, "O4": {"Vzz_1e21_V_per_m2": 1.14, "asymmetry": 0.08, "isotope": "17O", "quadrupole_coupling_size_MHz": 0.708, "highest_NQR_line_MHz": 0.212}, "O5": {"Vzz_1e21_V_per_m2": -1.16, "asymmetry": 0.77, "isotope": "17O", "quadrupole_coupling_size_MHz": 0.721, "highest_NQR_line_MHz": 0.198}, "O6": {"Vzz_1e21_V_per_m2": -1.25, "asymmetry": 0.72, "isotope": "17O", "quadrupole_coupling_size_MHz": 0.775, "highest_NQR_line_MHz": 0.215}}}, "ground_state": {"method": "r²SCAN+U", "program": "dft", "energy_above_hull_meV_per_atom": 2, "magnetic_order": "ferromagnetic", "kind_of_order_is_decided_in_this_method": false}, "notes_on_the_results": {"notes": ["At Sr1, Sr2, Ti1, Ti2, Ti3, O1, O2, O3, O4, O5 and O6, a coarser mesh of k-points may change the gradient by up to a quarter, or by 0.04 × 10²¹ V/m² where it is small.", "Where the asymmetry is near 1, Vzz's sign and axis say little.", "The remaining notes are on the crystal's structure and ground state.", "The magnetic order is undecided, since the lowest states are too close to rank with confidence.", "The electrons with a U may settle in several states, and this is the lowest that a search found in this cell.", "The ground state's Fermi level lies about 0.4 eV above a gap of about 2.5 eV, with 1 electron between them for every 25 atoms. A functional without exact exchange, or a high symmetry, can spread out a carrier that the real crystal traps.", "The crystal comes out as a metal with its U, which suits insulators: a U favours moments, and an order of charges or orbitals that would open a gap can be missed."]}, "run_times": {"this_property": ["r²SCAN+U single point with electric field gradients, 2 runs (25 atoms, spin-polarised): 57 s (200 k-points) and 1.8 min (384 k-points) on 16 vCPUs (AMD EPYC)."]}}